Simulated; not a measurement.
{"property": "core-level binding energies and their shifts (XPS)", "surface": "amorphous Si₃N₄ with 4.3 F and 4.3 NH per nm²", "species": "O2 (oxygen), after a reaction on the surface. It is split into O (bonded to the surface's N) and O (bonded to the surface's Si). Within the adsorbate 1 O–O bond opened. Within the slab 1 Si–N bond opened. Its two O are still only 1.59 Å apart, as in a strained peroxide.", "structure_from": "r²SCAN+rVV10 in our DFT code relaxed it, after a search with a learned potential. That search was for the whole adsorbate and met this product on the way, so other products may lie lower, and the barrier to it wasn't calculated. In that functional it lies at -0.25 eV from the clean slab and the free adsorbate.", "series": ["Core levels of the products of the adsorption of oxidants on amorphous Si₃N₄ with 4.3 F and 4.3 NH per nm², changing the oxidant"], "slab": "The slab was cut from a glass that learned NEP potentials quenched from the melt, and that r²SCAN+rVV10 relaxed to zero stress. Its lower part is held, and the cut bonds there are capped with H. The learned PET-MAD-S 1.6 annealed both the glass and the slab's top, and r²SCAN+rVV10 then chose among several forms. Here its cell has 31 Si, 41 N, 18 H, 5 F and 2 O in all, on 1.16 nm², which makes 0.86 of the added species per nm². This is one patch of 1.2 nm² of one glass, whose sites differ from each other and from other patches'. Its top has tetrahedra that share an edge, which may be unusually reactive. The clean face is metastable, as a rearranged form of a slab of 95 atoms lies about 1.7 eV lower in r²SCAN+rVV10.", "definition": "A binding energy is the energy that takes one electron out of that atom's core shell, with the other electrons relaxed and the nuclei held, as in the main line of an X-ray photoelectron spectrum (XPS). It counts from the clean face's vacuum level, with the substrate's own lines held where they are on the clean face, as spectra are aligned in practice. A measured spectrum counts from the sample's Fermi level, and so lies several eV lower, so it's the distances between the lines here, the substrate's included, that compare with one. A shift is this line less the other, so that a positive one is a higher binding energy. Its initial-state part is the change in the depth of the shell's Kohn–Sham level without a hole, and its final-state part is the rest, which is negative where the hole is better screened. Satellites, multiplets and vibrations are left out.", "method": "Plane-wave PAW DFT in VASP 6.6.1, in r²SCAN, HSE06 and PBEsol, all on that one structure, with a cutoff of 450 eV, real-space projectors, Gaussian smearing of 0.05 eV, the Γ point, and the Coulomb kernel cut off across the vacuum. The PAW files are Si_GW, N_GW, H, F and O. Each energy is the difference of two self-consistent total energies, with and without the hole (ΔSCF). The hole is spherical and has no spin, and the rest of the core is frozen. The runs have no spin. The electron leaves the slab. Our own classical correction turns the thin slab, with a hole in every cell, into a thick solid with one hole. It treats the hole as a charge in a layered dielectric (after Komsa and Pasquarello, Phys. Rev. Lett. 110, 095505, 2013), whose permittivity is the slab's own answer to a field in r²SCAN. With a hole the bands' fillings are held, with few or no empty bands, so VASP's warnings of too few bands and of their order are expected. The energy is minimised until a step gains under 3 meV, or for at most 16 steps (twice, if those still gain over 30), in PBEsol from the ground state's orbitals, and then in each other functional from the last one's. That aims at the state which grows out of the ground state, though where the hole pulls an empty level down, electrons can drift into it. Charges are Bader's, from critic2, and count the hole's own. They're only a rough guide to a shift, since a hole makes its atom's basin swell, and the border between two atoms of one element moves easily. So a species' gain of Bader electrons overstates what the hole draws from the slab, most of all where its atom is bonded to the surface. A bond here is a distance within about 0.4 Å of the sum of two covalent radii.", "scale": "The calculation gives only differences, so each functional is made to match one measured line of each element, which no shift depends on: O 1s at 539.9 eV in H2O gas (as given by Ozaki et al., 2016); Si 2p3/2 at 107.1 eV in SiH4 gas (our estimate from the 107.3 eV that Ozaki et al., 2016 give for Si 2p, which we take for the doublet's centre); N 1s at 405.52 eV in NH3 gas (as given by Jana and Herbert, 2023).", "known_errors": "Our lab check was on OH, water and small molecules on oxides, half of them on TiO₂. r²SCAN missed 14 measured shifts between two lines of one element in one sample by 0.30 eV on average, or 11% of their mean size (HSE06 by 0.31 eV and PBEsol by 0.29 eV), and by 1.1 at most, and had the right sign in 14 of the 14 of 0.2 eV or more. It missed 4 distances between lines of unlike elements by 0.34 eV on average, or 0.16% (HSE06 by 0.26 eV and PBEsol by 0.53 eV), and by 0.5 at most. That met our own marks. It had no case like this one, with such a species on this sort of substrate, so these values' errors may be larger. On the molecules by which we chose the PAW files, r²SCAN's shifts differed on average from those of all-electron PySCF, whose whole core relaxes, by 0.03 eV for O (2%; 8 molecules; 0.05 eV in the final-state part alone), 0.18 eV for Si (7%; 6 molecules; 0.11 eV in the final-state part alone) and 0.04 eV for N (1%; 8 molecules; 0.02 eV in the final-state part alone). In tests on a few insulators and semiconductors, a line moved by 0.03 eV on average and 0.16 at most with the holes twice as far apart, at the same coverage (21 holes, in PBEsol); by 0.03 eV on average and 0.10 at most with a thicker slab (9 holes, in PBEsol); by 0.01 eV on average and 0.08 at most with a finer k-mesh (15 holes, in PBEsol); by 0.03 eV on average and 0.13 at most with a cutoff of 600 eV and exact projectors (9 holes, in r²SCAN). Between our thin slabs of one compound, the distance of the substrate's own lines from each other varies by up to about 0.4 eV (0.7 in SrTiO₃). No shift of a surface species from a free molecule was checked against measurements, and such a one also has the error of the face's vacuum level. The lines are for this coverage, and include the field of the species in the other cells. In three PBEsol tests outside metals, a quarter of the coverage moved a line by 0.14 to 0.37 eV, or 14 to 27% of the species' change to the vacuum level. A line also depends on its structure: bonds 0.02 Å shorter moved one molecule's Hf 4f by 0.22 eV.", "substrate": {"about": "Its own lines are of a hole on one atom near the clean slab's middle, which is only 5 Å under its outermost atoms, moved by their initial-state shifts to the mean of that element's atoms there.", "binding_energy_eV": {"Si 2p3/2": {"r²SCAN": 107.01, "HSE06": 107.09, "PBEsol": 106.86}, "N 1s": {"r²SCAN": 402.81, "HSE06": 402.91, "PBEsol": 402.93}}, "standard_deviation_of_those_atoms'_levels_in_r²SCAN_eV": {"Si": 0.25, "N": 0.38}, "electronic_permittivity_in_the_slab's_middle_in_r²SCAN": 4.0, "change_of_the_vacuum_level_from_the_clean_face's_in_r²SCAN_eV": 0.34}, "lines": [{"line": "O 1s", "atom": "O1", "which_is": "O in O2, bonded to O, and to Si of the surface", "atoms_like_it_with_itself": 1, "bond_lengths_ang": {"O": [1.59], "surface Si": [1.65]}, "height_over_the_clean_face's_outermost_heavy_atom_ang": -0.5, "doubt": "Its energy was slow to settle, probably as electrons drifted into a level that the hole pulls down. So every functional's value may include some or all of that transfer, and a measured line may be split, or lie higher. ", "binding_energy_eV": {"r²SCAN": 536.22, "HSE06": 536.32, "PBEsol": 536.28}, "shifts": [{"from": "free H2O's O bonded to 2 H", "eV": {"r²SCAN": -3.68, "HSE06": -3.58, "PBEsol": -3.62}, "initial-state_part_in_r²SCAN_eV": 0.6, "final-state_part_in_r²SCAN_eV": -4.28}], "in_r²SCAN": {"bader_charge_without_and_with_the_hole_e": [-0.94, -0.61], "species'_gain_of_bader_electrons_with_the_hole": 0.54, "correction_for_the_hole's_images_already_included_eV": 2.36}}, {"line": "O 1s", "atom": "O2", "which_is": "O in O2, bonded to O, and to N of the surface", "atoms_like_it_with_itself": 1, "bond_lengths_ang": {"O": [1.59], "surface N": [1.33]}, "height_over_the_clean_face's_outermost_heavy_atom_ang": 0.0, "doubt": "Its energy was slow to settle, probably as electrons drifted into a level that the hole pulls down. So every functional's value may include some or all of that transfer, and a measured line may be split, or lie higher. ", "binding_energy_eV": {"r²SCAN": 538.69, "HSE06": 539.03, "PBEsol": 538.75}, "shifts": [{"from": "free H2O's O bonded to 2 H", "eV": {"r²SCAN": -1.21, "HSE06": -0.87, "PBEsol": -1.15}, "initial-state_part_in_r²SCAN_eV": 2.72, "final-state_part_in_r²SCAN_eV": -3.93}], "in_r²SCAN": {"bader_charge_without_and_with_the_hole_e": [-0.25, -0.17], "species'_gain_of_bader_electrons_with_the_hole": 0.75, "correction_for_the_hole's_images_already_included_eV": 2.3}}, {"line": "Si 2p3/2", "atom": "Si3", "which_is": "surface Si bonded to 3 N, and to O of the species", "atoms_like_it_with_itself": 1, "bond_lengths_ang": {"N": [1.7, 1.72, 1.73], "species O": [1.65]}, "height_over_the_clean_face's_outermost_heavy_atom_ang": -2.1, "binding_energy_eV": {"r²SCAN": 106.7, "HSE06": 106.79, "PBEsol": 106.55}, "shifts": [{"from": "the substrate's own line", "eV": {"r²SCAN": -0.31, "HSE06": -0.3, "PBEsol": -0.31}, "initial-state_part_in_r²SCAN_eV": -0.51, "final-state_part_in_r²SCAN_eV": 0.2}], "in_r²SCAN": {"bader_charge_without_and_with_the_hole_e": [3.1, 3.12], "correction_for_the_hole's_images_already_included_eV": 2.18}}, {"line": "N 1s", "atom": "N4", "which_is": "surface N bonded to H and Si, and to O of the species", "atoms_like_it_with_itself": 1, "bond_lengths_ang": {"H": [1.02], "Si": [1.74], "species O": [1.33]}, "height_over_the_clean_face's_outermost_heavy_atom_ang": -0.1, "binding_energy_eV": {"r²SCAN": 405.09, "HSE06": 405.15, "PBEsol": 405.13}, "shifts": [{"from": "the substrate's own line", "eV": {"r²SCAN": 2.27, "HSE06": 2.24, "PBEsol": 2.19}, "initial-state_part_in_r²SCAN_eV": 1.75, "final-state_part_in_r²SCAN_eV": 0.52}], "in_r²SCAN": {"bader_charge_without_and_with_the_hole_e": [-0.84, -0.85], "correction_for_the_hole's_images_already_included_eV": 2.4}}], "agreement_of_the_functionals": {"shifts_whose_sign_they_agree_on": 4, "shifts_whose_sign_they_disagree_on": 0, "their_mean_span": "0.14 eV, or 7% of the shifts' mean size"}, "clean_face's_top_atoms'_binding_energies_in_r²SCAN_eV": ["N bonded to H and 2 Si, 1.8 Å deep: 403.38", "Si bonded to F and 3 N, 2.2 Å deep: 107.42", "Si bonded to F and 3 N, 1.5 Å deep: 107.99", "Si bonded to 4 N, 3.0 Å deep: 107.02", "N bonded to 3 Si, 3.1 Å deep: 402.11", "N bonded to 3 Si, 2.1 Å deep: 403.18"], "structure": {"about": "In Å, with z along the outward normal. The atoms with lines are numbered, and the rest of the species and the slab's nearest atoms follow.", "cell_ang": [[10.728, 0.0, 0.0], [0.593, 10.854, 0.0], [0.0, 0.0, 20.0]], "atoms": ["O1 0.00 0.00 0.00", "O2 1.45 -0.49 0.43", "Si3 0.04 0.24 -1.63", "N4 2.27 0.57 0.37", "H 2.14 1.20 1.16", "N -1.60 0.61 -1.87", "N 0.65 -1.15 -2.44", "N 1.16 1.45 -2.16", "Si 2.59 1.15 -1.24", "N 3.30 2.71 -0.90", "N 3.32 -0.21 -2.09", "Si -2.59 -0.75 -1.69", "F 1.68 -3.28 -0.40", "Si 2.23 -1.13 -3.08", "Si -2.02 2.09 -2.69", "Si -0.43 -2.47 -2.74", "N -0.73 2.20 -3.85", "N -1.77 -2.22 -1.69", "Si 0.70 2.83 -3.19", "H -1.73 -2.75 -0.83", "H -2.46 2.52 -0.45"]}, "run_times": ["the ground state of a slab in VASP, in PBEsol and then r²SCAN and then HSE06, with its answer to a field (97 atoms): 680 s on 16 vCPUs (AMD EPYC).", "a core hole of a slab in VASP, in PBEsol and then r²SCAN and then HSE06, 4 runs (97 atoms): 263 to 358 s each on 16 vCPUs (AMD EPYC, Intel Xeon)."]}